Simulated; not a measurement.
{"material": "amorphous Mg₀.₉Nb₀.₁O₁.₁₅ on Si₃Ge", "family": "amorphous insulators on silicon, germanium and other cubic channels", "design": {"channel": "Si3Ge", "host": "Mg", "guest": "Nb", "share": 0.1, "nitrogen": 0}, "what": "one cell of amorphous Mg₀.₉Nb₀.₁O₁.₁₅", "formula": "Mg52Nb6O67", "method": "Quenched from the melt with the learned potential PET-MAD, which also gave the vibrations, and relaxed with its cell in r²SCAN (our DFT code). The gap with vibrations is from one snapshot, so its difference from the gap at rest is noisy. A gap is at Γ. It passes over one filled level for every 20 anions, and up to as many empty ones that are spread over fewer than ten atoms. The optical permittivity is from r²SCAN in VASP.", "check_against_measurements": {"summary": "This method failed its check, against internal photoemission from one group on 12 channels and photoemission from seven groups on silicon. Between channels, a change in the insulator's conduction edge over the channel's valence edge was 0.68 eV off (root mean square), where 0.5 was allowed and predicting no change gives 0.70. A change of insulator was 0.69 eV off for electrons, against 0.64, and 0.87 for holes, against 0.92. Without silica, both were about twice as far off as predicting no change. Against internal photoemission, the conduction edges of insulators other than silica lay 0.5 eV too low on silicon, on average, and 0.5 eV too high on germanium. Barriers for holes were 0.7 eV too high on average, and Al₂O₃'s and HfO₂'s on silicon 0.9 to 2.3 eV too high. Nine of the alloy channels weren't compared, SiGe among them. The channel's gap, which the barrier for electrons subtracts, is unchecked, as are the density, the permittivity and the bonds.", "properties": {}}, "caveats": ["By our own rule, a cell is partly crystallised if its cations' strongest Bragg peak is over half a perfect crystal's. Glassy ones have 0.15 to 0.4 of it, and some lie between.", "The hybrid's gaps of these glasses can miss those of real films by about 2 eV either way. Silica's is 9.9 eV against a measured 8.9 (Afanas'ev and Stesmans, 2000)."], "quench_ps": 14.4, "partly_crystallised": false, "density_g_cm3": 3.184, "optical_permittivity_zz": 3.119, "gap_ev": {"r2scan": 3.608, "hse06": 4.582, "dielectric_dependent_pbe0": 5.98, "dielectric_dependent_pbe0_with_vibrations": 5.554}, "cations": {"Mg": {"anions_around": 4.442, "median_bond_angstrom": 2.013}, "Nb": {"anions_around": 5.5, "median_bond_angstrom": 1.945}}, "largest_force_left_ev_angstrom": 0.028, "structure_from_learned_potential": {"lattice_angstrom": [[11.466, 0.0, 0.0], [0.0, 11.466, 0.0], [0.0, 0.0, 11.466]], "sites_fractional": [["Mg", 0.1236, 0.4368, 0.4998], ["O", 0.4531, 0.2197, 0.9109], ["O", 0.7143, 0.3379, 0.9775], ["O", 0.7684, 0.0157, 0.2913], ["Mg", 0.1971, 0.3108, 0.2817], ["Mg", 0.9151, 0.1308, 0.22], ["O", 0.4167, 0.9079, 0.8687], ["Mg", 0.0564, 0.9625, 0.3339], ["Mg", 0.4153, 0.9473, 0.6932], ["Mg", 0.4472, 0.3499, 0.2231], ["Mg", 0.8685, 0.7022, 0.742], ["O", 0.5337, 0.8816, 0.1949], ["O", 0.8078, 0.247, 0.2933], ["O", 0.1799, 0.9757, 0.4453], ["Mg", 0.8033, 0.9518, 0.882], ["Mg", 0.9926, 0.0428, 0.0124], ["Mg", 0.4401, 0.7464, 0.8156], ["O", 0.9989, 0.4463, 0.966], ["Mg", 0.8404, 0.4288, 0.8959], ["Mg", 0.1444, 0.652, 0.7074], ["O", 0.8691, 0.636, 0.5751], ["Mg", 0.0344, 0.3223, 0.0785], ["O", 0.9627, 0.104, 0.3911], ["O", 0.8515, 0.5087, 0.2178], ["O", 0.7417, 0.1093, 0.8387], ["Nb", 0.5059, 0.6006, 0.0726], ["O", 0.297, 0.0845, 0.6135], ["Mg", 0.9053, 0.3829, 0.3411], ["O", 0.1941, 0.2653, 0.4916], ["O", 0.2146, 0.2887, 0.0968], ["Mg", 0.0663, 0.8562, 0.8597], ["O", 0.6657, 0.7242, 0.4383], ["O", 0.3275, 0.423, 0.331], ["Mg", 0.6632, 0.361, 0.4018], ["O", 0.0811, 0.7866, 0.5981], ["O", 0.8931, 0.363, 0.7515], ["O", 0.7704, 0.9533, 0.5145], ["O", 0.0486, 0.0512, 0.6258], ["O", 0.1624, 0.0999, 0.9581], ["Mg", 0.0976, 0.0979, 0.7935], ["Mg", 0.8859, 0.9946, 0.6672], ["O", 0.5486, 0.6272, 0.2236], ["O", 0.0463, 0.3748, 0.2419], ["Mg", 0.7653, 0.1753, 0.994], ["Mg", 0.0261, 0.1979, 0.5264], ["Mg", 0.2559, 0.4526, 0.0569], ["Mg", 0.0294, 0.5486, 0.2247], ["Mg", 0.4562, 0.8612, 0.037], ["Mg", 0.2045, 0.1017, 0.129], ["Mg", 0.543, 0.366, 0.9442], ["O", 0.6699, 0.575, 0.6844], ["O", 0.9223, 0.1943, 0.0599], ["Nb", 0.1948, 0.7415, 0.1184], ["Nb", 0.3072, 0.1194, 0.4436], ["O", 0.6458, 0.0948, 0.0859], ["O", 0.4689, 0.182, 0.2123], ["Mg", 0.0799, 0.3999, 0.8067], ["O", 0.2021, 0.5744, 0.1644], ["O", 0.9585, 0.8222, 0.3519], ["Mg", 0.5748, 0.1425, 0.8033], ["Mg", 0.2704, 0.5882, 0.3296], ["O", 0.8475, 0.9356, 0.0438], ["O", 0.566, 0.4749, 0.502], ["O", 0.6602, 0.5481, 0.0505], ["O", 0.4042, 0.9908, 0.3963], ["Mg", 0.6527, 0.8927, 0.641], ["Mg", 0.556, 0.1712, 0.5704], ["O", 0.5127, 0.4985, 0.8427], ["Mg", 0.7324, 0.6274, 0.1983], ["Mg", 0.3458, 0.4954, 0.7836], ["O", 0.0271, 0.702, 0.8216], ["O", 0.1678, 0.8463, 0.9959], ["O", 0.2392, 0.4312, 0.8931], ["Nb", 0.798, 0.1036, 0.4359], ["Mg", 0.2999, 0.8522, 0.4048], ["O", 0.1924, 0.9401, 0.7742], ["Mg", 0.7388, 0.4025, 0.1373], ["O", 0.9671, 0.9949, 0.8426], ["Mg", 0.0037, 0.7003, 0.4654], ["Mg", 0.7888, 0.847, 0.3736], ["O", 0.6126, 0.3654, 0.2429], ["Mg", 0.2735, 0.9711, 0.9312], ["Mg", 0.4362, 0.0162, 0.2348], ["Nb", 0.7044, 0.5893, 0.527], ["O", 0.0912, 0.4989, 0.6591], ["Mg", 0.4004, 0.71, 0.5832], ["O", 0.1067, 0.5796, 0.3951], ["Mg", 0.4088, 0.3994, 0.4796], ["Mg", 0.9703, 0.6162, 0.9585], ["O", 0.5459, 0.7171, 0.9511], ["Mg", 0.2734, 0.2611, 0.6483], ["O", 0.427, 0.2283, 0.4736], ["Mg", 0.2577, 0.2536, 0.9214], ["O", 0.0452, 0.0138, 0.1742], ["O", 0.0227, 0.6974, 0.1091], ["O", 0.2368, 0.1433, 0.2953], ["O", 0.9777, 0.3554, 0.4921], ["Mg", 0.7001, 0.9368, 0.149], ["O", 0.521, 0.7901, 0.671], ["O", 0.3589, 0.7117, 0.0721], ["Mg", 0.5298, 0.7602, 0.3235], ["O", 0.3128, 0.856, 0.5815], ["O", 0.3172, 0.654, 0.7291], ["O", 0.8466, 0.1528, 0.591], ["O", 0.4319, 0.4494, 0.0744], ["Mg", 0.783, 0.2383, 0.7242], ["O", 0.3567, 0.0094, 0.0816], ["O", 0.7641, 0.786, 0.2139], ["O", 0.1614, 0.2503, 0.7713], ["Mg", 0.5528, 0.4318, 0.6814], ["O", 0.6533, 0.1894, 0.4351], ["O", 0.3836, 0.7016, 0.4081], ["Mg", 0.9228, 0.8333, 0.1669], ["O", 0.8203, 0.6002, 0.8742], ["Mg", 0.9214, 0.4578, 0.6128], ["O", 0.212, 0.8166, 0.2572], ["O", 0.5555, 0.0367, 0.6696], ["Mg", 0.6531, 0.6046, 0.8636], ["Nb", 0.1644, 0.9275, 0.6099], ["Mg", 0.641, 0.187, 0.2412], ["Mg", 0.4804, 0.1312, 0.0508], ["O", 0.3776, 0.3995, 0.6462], ["O", 0.6167, 0.2757, 0.6953], ["O", 0.7847, 0.4654, 0.4561], ["O", 0.7933, 0.8594, 0.7379]]}, "structure_after_r2scan": {"lattice_angstrom": [[11.587, -0.111, -0.221], [-0.111, 11.348, 0.089], [-0.221, 0.089, 11.482]], "sites_fractional": [["Mg", 0.1227, 0.4355, 0.5032], ["O", 0.4547, 0.2207, 0.9072], ["O", 0.7156, 0.3381, 0.9802], ["O", 0.7389, 0.0087, 0.3051], ["Mg", 0.1976, 0.3158, 0.2806], ["Mg", 0.9508, 0.1762, 0.2239], ["O", 0.4143, 0.9121, 0.8697], ["Mg", 0.0485, 0.9697, 0.333], ["Mg", 0.4194, 0.9498, 0.6922], ["Mg", 0.4467, 0.3466, 0.2216], ["Mg", 0.8626, 0.6972, 0.7424], ["O", 0.5293, 0.8762, 0.1976], ["O", 0.8074, 0.2476, 0.2781], ["O", 0.1792, 0.9785, 0.4419], ["Mg", 0.8052, 0.9521, 0.8835], ["Mg", 0.9923, 0.0441, 0.0192], ["Mg", 0.4381, 0.7499, 0.8186], ["O", 0.0047, 0.4499, 0.9615], ["Mg", 0.8418, 0.426, 0.8959], ["Mg", 0.1434, 0.655, 0.709], ["O", 0.8694, 0.637, 0.5738], ["Mg", 0.0434, 0.3223, 0.0661], ["O", 0.9587, 0.1069, 0.3897], ["O", 0.8545, 0.5089, 0.2204], ["O", 0.7419, 0.1098, 0.8416], ["Nb", 0.5052, 0.6004, 0.0771], ["O", 0.2988, 0.0851, 0.6156], ["Mg", 0.8981, 0.3855, 0.3448], ["O", 0.1952, 0.2668, 0.488], ["O", 0.2165, 0.2945, 0.0957], ["Mg", 0.0621, 0.8572, 0.8594], ["O", 0.6617, 0.7263, 0.4429], ["O", 0.3308, 0.4253, 0.3263], ["Mg", 0.6535, 0.3656, 0.4037], ["O", 0.0863, 0.7843, 0.5909], ["O", 0.8933, 0.3657, 0.7509], ["O", 0.7785, 0.9491, 0.519], ["O", 0.0488, 0.048, 0.6236], ["O", 0.1673, 0.1041, 0.9553], ["Mg", 0.0957, 0.0978, 0.7931], ["Mg", 0.8865, 0.9895, 0.6644], ["O", 0.5455, 0.6222, 0.2303], ["O", 0.0359, 0.3512, 0.2384], ["Mg", 0.7659, 0.1731, 0.9976], ["Mg", 0.0268, 0.1965, 0.5281], ["Mg", 0.2588, 0.4577, 0.0508], ["Mg", 0.0285, 0.5397, 0.2198], ["Mg", 0.4518, 0.8598, 0.0396], ["Mg", 0.2122, 0.1072, 0.1274], ["Mg", 0.5454, 0.3682, 0.9489], ["O", 0.6745, 0.5779, 0.6872], ["O", 0.9261, 0.1993, 0.0509], ["Nb", 0.1934, 0.7378, 0.1168], ["Nb", 0.31, 0.1203, 0.4429], ["O", 0.6453, 0.0896, 0.0829], ["O", 0.4743, 0.1789, 0.2074], ["Mg", 0.0792, 0.4021, 0.802], ["O", 0.1955, 0.5668, 0.1617], ["O", 0.9557, 0.8236, 0.3478], ["Mg", 0.5774, 0.1452, 0.8026], ["Mg", 0.2687, 0.5889, 0.3283], ["O", 0.8496, 0.9316, 0.0487], ["O", 0.5654, 0.4762, 0.5035], ["O", 0.6552, 0.5476, 0.0551], ["O", 0.4035, 0.9917, 0.3988], ["Mg", 0.6533, 0.8921, 0.6427], ["Mg", 0.5639, 0.172, 0.5668], ["O", 0.5152, 0.4983, 0.84], ["Mg", 0.7263, 0.6179, 0.2062], ["Mg", 0.3482, 0.4954, 0.7812], ["O", 0.0251, 0.7011, 0.8183], ["O", 0.1634, 0.8486, 0.998], ["O", 0.2404, 0.4328, 0.8879], ["Nb", 0.7978, 0.102, 0.4325], ["Mg", 0.2976, 0.8524, 0.4076], ["O", 0.1879, 0.9373, 0.7747], ["Mg", 0.7445, 0.3925, 0.1432], ["O", 0.9665, 0.9964, 0.8447], ["Mg", 0.0051, 0.6976, 0.4606], ["Mg", 0.7851, 0.8445, 0.3765], ["O", 0.6124, 0.3689, 0.2418], ["Mg", 0.2722, 0.9721, 0.9301], ["Mg", 0.4388, 0.0128, 0.2373], ["Nb", 0.7041, 0.5897, 0.5306], ["O", 0.0893, 0.5022, 0.6555], ["Mg", 0.3985, 0.7101, 0.5878], ["O", 0.1048, 0.5733, 0.3893], ["Mg", 0.4081, 0.4022, 0.4788], ["Mg", 0.9708, 0.6176, 0.9571], ["O", 0.5426, 0.7201, 0.957], ["Mg", 0.2736, 0.26, 0.6479], ["O", 0.4316, 0.2308, 0.4737], ["Mg", 0.2589, 0.2565, 0.9172], ["O", 0.0581, 0.0398, 0.1796], ["O", 0.0212, 0.6945, 0.109], ["O", 0.2497, 0.1527, 0.2932], ["O", 0.9768, 0.354, 0.4919], ["Mg", 0.6971, 0.9328, 0.1515], ["O", 0.5201, 0.7911, 0.677], ["O", 0.3529, 0.7053, 0.0698], ["Mg", 0.525, 0.756, 0.3274], ["O", 0.3124, 0.8568, 0.5836], ["O", 0.3154, 0.6557, 0.7315], ["O", 0.8471, 0.1507, 0.5915], ["O", 0.4309, 0.4478, 0.0714], ["Mg", 0.7857, 0.2349, 0.7222], ["O", 0.3559, 0.0069, 0.0826], ["O", 0.758, 0.7793, 0.217], ["O", 0.1584, 0.2522, 0.7631], ["Mg", 0.553, 0.4323, 0.6833], ["O", 0.66, 0.1944, 0.4344], ["O", 0.3811, 0.7004, 0.4136], ["Mg", 0.9133, 0.8164, 0.1684], ["O", 0.8179, 0.5996, 0.8808], ["Mg", 0.9207, 0.4568, 0.6083], ["O", 0.2167, 0.8056, 0.2574], ["O", 0.5598, 0.0372, 0.668], ["Mg", 0.6522, 0.6081, 0.8709], ["Nb", 0.1666, 0.9288, 0.609], ["Mg", 0.6439, 0.1823, 0.2396], ["Mg", 0.4822, 0.1262, 0.0469], ["O", 0.376, 0.4026, 0.6433], ["O", 0.6209, 0.2777, 0.6924], ["O", 0.7809, 0.465, 0.4573], ["O", 0.7927, 0.8558, 0.7424]]}, "run_times": ["r²SCAN and HSE06 on the channel's crystal in our DFT code (8 atoms): 120 s on 16 vCPUs (Intel Xeon).", "melt, quench and vibrations of the glass with PET-MAD, 6 runs (125 atoms): 2,268 to 2,381 s each on 4 vCPUs (AMD EPYC).", "r²SCAN relaxation of the glass in our DFT code, 6 runs (125 atoms): 158 to 848 s each on 16 vCPUs (Intel Xeon).", "levels of the glass in our DFT code, once with HSE06 and twice with dielectric-dependent PBE0, 6 runs (125 atoms): 310 to 612 s each on 16 vCPUs (AMD EPYC, Intel Xeon).", "melt and quench of the insulator on the channel with PET-MAD, 10 runs (243 atoms): 955 to 2,153 s each on 16 vCPUs (AMD EPYC, Intel Xeon).", "r²SCAN relaxation of the stack in our DFT code, 10 runs (243 atoms): 120 to 474 s each on 16 vCPUs (AMD EPYC, Intel Xeon)."]}